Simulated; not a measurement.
{"formula": "Ca3Mg4Pd4", "space_group": "Immm", "property": "Bader charges", "method": {"name": "r²SCAN, with Bader's analysis of the density", "program": "our DFT code", "known_error": "In our tests on over 100 crystals, our DFT code's and VASP's mean charges of an element differed by 0.01 e in the median, and by about 0.3 e at most, in perchlorates, where our DFT code's match a calculation with all the electrons."}, "notes": ["Sites are numbered by element in the order of the structure's list, and are given only where an element's atoms differ by 0.05 e or more.", "A Bader charge is not an oxidation state: in a salt it's usually smaller, and in an alloy it also counts how the atoms share the space.", "Our own script averages the atoms' charges, and gives any maximum of the density on a bond between two like atoms of a non-metal or metalloid to those atoms.", "Electrons between the atoms, as in an electride, count as an atom's unless the density has a maximum there."], "values": {"mean_charges_e": {"Ca": 1.36, "Mg": 1.38, "Pd": -2.4}, "charges_of_unlike_sites_e": {"Ca1": 1.41, "Ca2": 1.34, "Pd1": -1.92, "Pd2": -2.87}, "mean_basin_volumes_Å3": {"Ca": 14.8, "Mg": 8.3, "Pd": 40.3}}, "structure": {"cell": {"a": 4.225, "b": 7.854, "c": 14.369}, "sites": [["Ca", "2a", 0, 0, 0], ["Ca", "4j", 0.5, 0, 0.383], ["Mg", "8l", 0, 0.3064, 0.327], ["Pd", "4h", 0, 0.1773, 0.5], ["Pd", "4i", 0, 0, 0.2264]], "relaxed_in": "r²SCAN", "starting_structure": "a calculated one from the Alexandria database"}, "ground_state": {"method": "r²SCAN", "program": "our DFT code", "energy_above_hull_meV_per_atom": 49, "magnetic_order": "none"}, "run_times": {"this_property": ["Our DFT code, r²SCAN single point with Bader charges (11 atoms, 432 k-points): 12 s on 16 vCPUs (AMD EPYC)."]}}